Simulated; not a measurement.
{"formula": "Sr2SnSe3", "space_group": "C2/c", "property": "orbital make-up of the electronic states", "method": {"name": "r²SCAN+rVV10, with Löwdin's projections of the states", "program": "our DFT code", "known_error": "In our tests on 61 crystals, our DFT code and VASP agreed within 0.05 eV on a centre and 1 point on a share nine times in ten, but another choice of orbitals often changes a share by 10 to 60% of itself, and typically moves a centre by 0.1 eV, or by 0.3 for an early metal's d and 0.7 for a metal's p."}, "notes": ["Our DFT code projects the states on free atoms' orbitals, made orthogonal by Löwdin's method, and our own script averages over energy, so counts and shares are approximate.", "A shell's centre is the mean energy of the middle 80% of its filled states, over all its element's atoms, and its marks are the means around their 10% and 90% points. Its count includes its share of the bonds, so a formally empty shell has one too.", "Energies are from the valence-band top, and states are counted down to −17 eV. A shell may have gaps between its marks, so its centre is a mean and needn't be a level. Weight in a distant band can pull a mark far out, and the centre too.", "The shares of the highest filled and the lowest empty state are means over any states that are degenerate with them. Those within 0.3 eV can differ, since a flatter band nearby can outweigh that state.", "The rest of the states lies in shells that aren't named, such as most elements' outer s, or in no orbital, as between the atoms. Most metals' empty p shells aren't projected on, so their neighbours' counts and shares take in part of that weight.", "The empty d shell of Sr is projected on for the shares, and not for the counts.", "The d shell of Sr is wide enough to take in part of the neighbours' states, so its weight in the filled states can be too high.", "These states are calculated without spin–orbit coupling, which would split Se 4p and Sn 5p.", "The remaining notes are on the crystal's structure and ground state.", "The gap in r²SCAN+rVV10 is typically 20 to 30% too narrow, by our tests."], "values": {"filled_shells": {"Sn 5s": {"electrons_per_atom": 1.9, "centre_eV": -5.39, "lower_mark_eV": -8.0, "upper_mark_eV": -0.4}, "Sn 5p": {"electrons_per_atom": 1.7, "centre_eV": null, "lower_mark_eV": null, "upper_mark_eV": -1.6}, "Se 4p": {"electrons_per_atom": 5.1, "centre_eV": -2.12, "lower_mark_eV": -3.6, "upper_mark_eV": -1.0}}, "shares_within_0.3_eV_of_the_valence_band_top_percent": {"Se 4p": 49, "Sn 5s": 30, "Sr 4d": 12, "Sn 5p": 7, "the rest": 3}, "shares_within_0.3_eV_of_the_conduction_band_bottom_percent": {"Sn 5p": 70, "Se 4p": 9, "Sr 4d": 7, "Sn 5s": 2, "the rest": 13}, "shares_of_the_highest_filled_state_percent": {"Se 4p": 50, "Sn 5s": 32, "Sr 4d": 12, "Sn 5p": 4, "the rest": 2}, "shares_of_the_lowest_empty_state_percent": {"Sn 5p": 74, "Sr 4d": 6, "Se 4p": 5, "Sn 5s": 3, "the rest": 12}}, "structure": {"cell": {"a": 13.845, "b": 6.197, "c": 8.737, "beta": 108.4}, "sites": [["Sr", "8f", 0.1663, 0.0006, 0.0831], ["Sn", "4e", 0, 0.4882, 0.25], ["Se", "4e", 0, 0.0375, 0.25], ["Se", "8f", 0.1646, 0.4996, 0.5824]], "relaxed_in": "r²SCAN+rVV10", "starting_structure": "a calculated one from the Alexandria database"}, "ground_state": {"method": "r²SCAN+rVV10", "program": "our DFT code", "energy_above_hull_meV_per_atom": 34, "magnetic_order": "none"}, "notes_on_the_results": {"notes": ["Part of Sn 5p lies far down, among the s bands, which pull its lower mark down to −10.8 eV, and can pull its centre too, which comes out at −3.57 eV, so neither is given as a value."]}, "run_times": {"this_property": ["Our DFT code, r²SCAN+rVV10 single point with density of states, 2 runs (12 atoms, 75 k-points, 700-point k-mesh for the density of states): 44 to 53 s each on 16 vCPUs (AMD EPYC).", "Of these, the runs added for the analysis of the shells (methods run: r²SCAN+rVV10) used 12 vCPU-minutes.", "Of these, the runs added for the analysis of the band edges (methods run: r²SCAN+rVV10) used 14 vCPU-minutes.", "A calculation may also rest on runs that weren't added for it."]}}